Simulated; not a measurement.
{"formula": "LaRh2Si2", "space_group": "I4/mmm", "property": "surface energy and work function", "of": {"face": "(1 0 1)", "termination": "Si, with Rh at 0.46 Å beneath it as cut"}, "method": {"name": "r²SCAN on a slab", "program": "dft", "known_error": "In our r²SCAN tests, work functions were 0.2 eV too low on average and up to 0.7 (37 faces of 16 crystals), and five elements' mean surface energies within 21% of measurement; compounds' are untested."}, "notes": ["The surface stress is rough: in our test on one face of a metal, it went from 0.8 to 1.9 N/m with the mesh and the thickness.", "The cut breaks 17.4 La–Si (3.21 Å), 8.7 La–Rh (3.31 Å), 8.7 Rh–Rh (2.91 Å) and 8.7 Rh–Si (2.40 Å) bonds per nm², for the two new faces together.", "The slab is bare and stoichiometric. A learned potential (PET-OMat) chose its cut and starting positions, from which r²SCAN relaxed it. A reconstruction may have been missed, and no other thickness was tried."], "structure": {"cell": {"a": 4.12, "c": 10.382}, "sites": [["La", "2a", 0, 0, 0], ["Rh", "4d", 0, 0.5, 0.25], ["Si", "4e", 0, 0, 0.3695]], "relaxed_in": "r²SCAN", "starting_structure": "a calculated one from the Materials Project", "slab": {"atoms": 20, "thickness_A": 15.3, "surface_cell": {"a": 4.12, "b": 5.95, "gamma": 110.2}}}, "values": {"surface_energy_J_per_m2": 1.63, "work_function_eV": 4.68, "tensile_surface_stress_averaged_over_directions_N_per_m": 1.6, "outer_atoms_move_out_from_slab_middle_A": {"Si": -0.01}}, "ground_state": {"method": "r²SCAN", "program": "dft", "energy_above_hull_meV_per_atom": 0, "magnetic_order": "none"}, "notes_on_the_results": {"notes": ["Another cut of this face gives 1.7 J/m²."]}, "run_times": {"this_property": ["The learned potential PET-OMat, first guess at the structure, which DFT may not use (5 atoms): 12 s on 4 vCPUs (AMD EPYC).", "The learned potential PET-OMat, screening and relaxations of candidate slabs, 3 runs (at most 112 atoms): from 26 s (1 face) to 91 s (13 faces) on 16 vCPUs, summing to 2.5 min.", "r²SCAN relaxation in a fixed cell, 5 runs (cell with vacuum): from 15 s (15 atoms, 81 k-points, 5 steps) to 90 s (40 atoms, 35 k-points, 7 steps) on 16 vCPUs (AMD EPYC), summing to 3.7 min.", "r²SCAN single point, 4 runs: from 30 s (5 atoms, 2,548 k-points) to 48 s (5 atoms, 2,450 k-points) on 4 vCPUs (AMD EPYC), summing to 2.6 min.", "r²SCAN single point, 6 runs: from 28 s (10 atoms, 1,274 k-points) to 70 s (40 atoms, 70 k-points, cell with vacuum) on 16 vCPUs (AMD EPYC), summing to 4.2 min.", "Together these used 2.9 vCPU-hours.", "These runs were for 5 cuts of its faces together."]}}